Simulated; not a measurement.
{"material": "amorphous Si₄₄B₃₇P₁₉ oxide", "nominal_atomic_percent": {"B": 12.71, "O": 65.64, "P": 6.53, "Si": 15.12}, "how_its_cells_were_made": "The learned potential PET-MAD-S 1.6 cooled 6 melts of about 99 atoms (starting temperature 4300 to 4500 K) at 120 K/ps, with its pressure corrected to DFT's, to 45% of their starting temperature, and then to 300 K in a few ps. VASP, in r²SCAN+rVV10 without spin, then relaxed each glass's atoms and volume at 0 K. Springs kept the hot anions from pairing. So fast a quench leaves more disorder than a real glass has, and the composition may really crystallise or unmix.", "cell": "Number 5 of 6. One cell's values scatter about the glass's.", "atoms_in_the_cell": {"B": 13, "O": 67, "P": 7, "Si": 15}, "structure": {"method": "A learned potential's quench, last relaxed in r²SCAN+rVV10 by our DFT code.", "cubic_cell_side_angstrom": 11.215, "positions_angstrom": {"B": [[8.92, 0.86, 9.92], [10.85, 1.28, 5.89], [9.01, 5.74, 3.92], [6.94, 11.17, 6.65], [7.59, 6.76, 0.12], [1.93, 9.54, 10.1], [1.85, 1.92, 5.16], [4.43, 1.12, 4.08], [1.81, 4.41, 9.27], [9.01, 7.02, 8.16], [3.97, 2.89, 5.79], [5.05, 10.67, 2.47], [4.28, 2.18, 0.44]], "O": [[7.48, 8.0, 0.71], [10.74, 2.26, 6.83], [5.25, 5.8, 8.44], [8.97, 8.44, 8.39], [3.85, 4.43, 5.69], [3.94, 1.2, 8.72], [5.76, 0.35, 7.31], [2.86, 10.46, 9.66], [1.17, 2.15, 1.26], [9.7, 6.81, 4.35], [10.48, 10.54, 7.84], [3.08, 6.91, 1.51], [2.29, 8.49, 10.85], [1.31, 6.65, 3.35], [10.15, 4.29, 10.7], [8.15, 2.3, 3.85], [3.52, 1.1, 11.16], [5.37, 10.87, 10.17], [5.61, 2.22, 0.31], [8.16, 2.46, 6.51], [3.39, 0.27, 4.5], [0.73, 0.96, 9.13], [4.87, 2.74, 6.99], [7.57, 3.67, 10.56], [0.86, 0.98, 5.41], [1.34, 0.06, 2.81], [3.78, 10.12, 2.37], [6.23, 2.22, 8.94], [0.61, 9.69, 9.77], [9.04, 1.64, 8.82], [3.45, 5.11, 3.31], [0.62, 7.58, 5.67], [7.64, 5.85, 3.61], [5.22, 0.69, 3.04], [5.88, 7.36, 2.64], [0.69, 5.02, 8.83], [9.6, 6.41, 9.33], [8.35, 5.81, 0.73], [4.89, 8.33, 0.39], [1.55, 4.74, 1.49], [8.86, 3.33, 1.54], [9.86, 11.1, 10.19], [3.18, 6.81, 5.12], [10.59, 2.08, 3.09], [2.16, 9.09, 4.16], [9.64, 9.01, 5.89], [9.62, 4.53, 3.73], [3.05, 4.68, 8.67], [2.69, 2.37, 6.1], [3.07, 7.16, 7.97], [9.71, 0.71, 5.35], [6.13, 9.97, 2.02], [6.92, 8.0, 4.89], [4.64, 2.33, 4.66], [1.79, 3.56, 10.33], [7.08, 0.38, 5.36], [5.46, 5.92, 4.6], [7.88, 10.53, 7.34], [6.79, 6.39, 10.28], [5.84, 8.25, 8.78], [3.58, 3.19, 1.01], [7.87, 1.04, 10.76], [9.74, 6.62, 6.97], [1.84, 2.43, 3.86], [9.51, 4.11, 8.15], [7.58, 6.5, 7.95], [3.7, 6.33, 10.31]], "P": [[6.56, 6.93, 3.98], [3.71, 6.11, 8.74], [3.96, 5.54, 4.7], [11.11, 10.99, 9.2], [6.4, 6.91, 8.83], [5.22, 1.64, 7.94], [4.03, 0.17, 9.99]], "Si": [[6.83, 2.25, 10.49], [1.98, 3.39, 0.68], [9.36, 2.64, 7.6], [1.78, 7.59, 4.59], [0.9, 1.64, 2.78], [8.74, 4.3, 0.27], [9.32, 3.07, 3.04], [2.61, 10.48, 3.47], [2.29, 5.84, 2.37], [10.32, 4.99, 9.22], [8.28, 1.47, 5.22], [10.2, 7.49, 5.73], [6.12, 8.47, 1.41], [3.52, 7.57, 0.12], [9.21, 9.59, 7.34]]}}, "density": {"method": "The volume that VASP's r²SCAN+rVV10 gave after the learned potential's quench.", "known_error": "It was 4% from the measured density (root mean square) in 45 oxide glasses and dense films.", "g_per_cm3": 2.18}, "thermal_conductivity": {"method": "Calculated by the harmonic theory of Allen and Feldman, in r²SCAN+rVV10 without spin, by our plane-wave PAW DFT code. That relaxed the cell's atoms again at its volume, to 0.003 eV/Å, and found its force constants by perturbation theory, at 500 eV and Γ. They were interpolated to 4×4×4 wavevectors, with the long-ranged forces of the Born charges. A mode's diffusivity sums its couplings to the others by the heat flux, and we gave that sum's delta function a Gaussian's standard deviation of 1.7 meV, which is four spacings of the lower half of the modes. The modes have Bose–Einstein statistics, and the structure is frozen at every temperature. Anharmonicity, the long free paths of sound waves, any electrons' heat and a film's interfaces are left out.", "known_error": "It usually reads low, and it failed its check on films. For about 55 bulk oxide glasses at room temperature, it gave a median 0.8 of the measured value, and 0.65 to 1.1 for eight in ten. About a quarter of those were measured as diffusivities, which we multiplied by our own heat capacities. For 19 oxide and nitride films the median was 0.8 too, but that range was 0.5 to 1.6, and it predicted the changes between one laboratory's films no better than assuming none. In–Zn and In–Ga–Zn oxides read 0.45 to 0.75, and no oxide of Hf or Zr could be checked. Other temperatures are nearly unchecked, and the cold values can be much lower still, as Si₃N₄'s was at 100 K.", "at_300_k_w_per_m_k": 0.676, "along_x_y_and_z_at_300_k_w_per_m_k": [0.752, 0.713, 0.562], "by_temperature_w_per_m_k": {"100 K": 0.348, "150 K": 0.47, "200 K": 0.558, "250 K": 0.624, "300 K": 0.676, "400 K": 0.751, "500 K": 0.802, "600 K": 0.837}}, "dielectric_response": {"method": "Perturbation theory in r²SCAN+rVV10 by our DFT code, on a shifted 2×2×2 mesh, with the ions' part from the harmonic modes at Γ. One soft mode can dominate that part in a cell.", "known_error": "These weren't themselves checked against measurements. In 356 oxide cells both constants were a median 2% above those of a method in VASP, whose static constant erred by about 25% against measured oxides. That one was 1.6 to 1.8 times too high for five of nine films with much La or Zr, and only 0.4 to 0.6 of the four highest measured constants, those of Nb₂O₅, SrTa₂O₆, LaLuO₃ and a bismuth borate.", "electronic_dielectric_constant": 2.17, "static_dielectric_constant": 3.87, "mean_born_charges_e": {"B": 2.29, "O": -1.53, "P": 3.42, "Si": 3.25}}, "run_times": ["r²SCAN+rVV10 relaxation, perturbation theory with a field and Allen–Feldman sums in our DFT code (102 atoms): 417 s on 16 vCPUs (AMD EPYC)."]}